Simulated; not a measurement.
{"material": "amorphous SiO₂/largely crystalline HfO₂ with an oxide layer of 75% Ta and 25% Zr", "family": "dipole layers between amorphous silica and largely crystalline hafnia", "design": {"dopant": "Zr", "codopant": "Ta", "share": 75}, "added_cations_1e14_per_cm2": {"Ta": 5.44, "Zr": 1.81}, "method": "Learned potentials made this structure. NEP89 quenched the two films, and PET-MAD relaxed them, and then, with every mass set to 25 u, melted the middle of the stack at 5000 K, held it at 3200 K for 4.5 ps, cooled it to 1400 K in 9 ps and then to 100 K, and relaxed it. r²SCAN at 500 eV (PAW, Γ point, dipole correction) then relaxed it for up to 12 steps, towards 0.12 eV/Å. Atoms tagged 0 stayed where the potentials put them, and those tagged 2 moved as one body. The undoped stacks' and crystalline oxides' values were calculated beforehand in the DFT code, with the same PAW files. A threshold shift is the vacuum step of a blank, which is the same stack with a layer of HfO₂, less this stack's.", "check_against_measurements": "This method missed its check: for six elements, differences between mean shifts were 0.32 V off, where 0.25 was allowed and predicting no change gives 0.44. That supports a large change's direction, and not its size. The other quantities are unchecked. No measured shift was compared for Zr.", "limits": "There is no silicon channel, gate metal or fixed charge, and the layer was put at the interface by hand. The potentials have no explicit long-range electrostatics. PET-MAD's energies favour large dipoles more than r²SCAN's do, so it probably exaggerates differences between layers. The slab's free faces can set its gap. The melt's height is fixed by an assumed volume for each oxide, which the added thickness mostly repeats.", "note": "This is one small glass. Its step scatters from glass to glass by 0.6 to 1.2 V, depending on the layer, so only the mean of many is a prediction. A state's shares are as the DFT code divides it among the atoms, and another division would give other shares.", "zero_of_the_shifts": "The blank only adds HfO₂ to HfO₂, which should shift nothing, yet its vacuum step lies 0.26 ± 0.05 V from that of the stack with no layer, for an unknown cause. So the zero of these shifts is unsure by about that much, and those from the blank were mostly more negative than the measured ones. This layer's mean shift is negative from the blank and positive from the stack with no layer, so the calculation doesn't show which way it moves a threshold.", "threshold_shift_of_all_cells_V": {"mean": -0.092, "standard_error": 0.071, "cells": 126, "mean_from_the_stack_with_no_layer": 0.18}, "r2SCAN": {"vacuum_step_hafnia_less_silica_eV": -1.578, "slab_gap_eV": 4.152, "highest_filled_state_shares": {"O": 0.95, "Si": 0.0, "Hf": 0.03, "Ta": 0.01, "Zr": 0.01}, "lowest_empty_state_shares": {"O": 0.37, "Si": 0.01, "Hf": 0.04, "Ta": 0.56, "Zr": 0.02}, "threshold_shift_V": 0.288, "largest_force_left_eV_per_angstrom": 0.108, "dopants": {"Ta": {"effective_coordination_number": 4.71, "oxygen_bond_angstrom": 1.911, "share_of_its_oxygens_on_Si": 0.31, "share_of_its_oxygens_on_Hf": 0.5}, "Zr": {"effective_coordination_number": 5.4, "oxygen_bond_angstrom": 2.079, "share_of_its_oxygens_on_Si": 0.25, "share_of_its_oxygens_on_Hf": 0.5}}, "Si_O_Si_bridges": 42, "oxygens_on_one_Si": 12, "O_O_bonds": 0}, "structure_from_the_learned_potentials": {"cell_angstrom": [10.5, 10.5, 30.0], "elements": "O Si O Si O O O Si Si Si Si O O O O O O O Si O O O O O O O O Si Si O O O Si Si Si Si O O O O O Si O Si Si O O Si O O O Si Si Si O O Si O O O O O O O O O O Si Si O O Si O O O Hf Hf O O O O Hf Hf O O Hf O O O Hf Hf O Hf O O O O O O Hf Hf Hf O Hf Hf O O O O O O O O O Hf Hf Hf O O O O Hf Hf O O O Hf O O Hf O Hf Hf O Hf O O O O Hf O O O O Ta O O O O Zr Ta O O O O O O Ta O Ta O O O Ta O Ta O Zr O O O", "tags": "000111001000100001110011001000101100001100001110000111111100111110111110122111221122221221111121112222111211111111122221222222111121212122122222111111111111111111111111111", "positions_angstrom": [[5.39, 8.342, 6.095], [2.246, 3.444, 6.179], [2.34, 6.485, 8.163], [3.631, 8.888, 11.129], [9.189, 5.151, 10.986], [5.392, 9.612, 13.992], [1.194, 2.421, 5.461], [0.856, 8.887, 6.677], [7.81, 4.525, 10.393], [4.861, 2.137, 6.794], [2.404, 6.354, 6.534], [0.125, 1.775, 7.786], [9.431, 9.572, 10.768], [1.341, 10.381, 6.24], [5.27, 7.155, 8.411], [6.27, 3.005, 6.805], [5.158, 4.375, 8.654], [3.362, 3.942, 10.349], [2.216, 1.084, 11.231], [5.69, 6.955, 13.268], [3.773, 2.955, 5.886], [7.704, 4.504, 8.689], [8.342, 10.434, 13.305], [3.609, 4.458, 13.14], [3.962, 6.274, 6.165], [1.108, 8.76, 8.275], [2.534, 8.091, 10.285], [6.443, 4.4, 7.658], [5.823, 9.786, 6.709], [7.312, 9.922, 6.12], [7.261, 0.482, 10.509], [1.628, 7.661, 5.939], [7.027, 6.318, 12.608], [4.35, 3.938, 14.537], [0.986, 2.712, 8.766], [5.941, 8.342, 9.266], [6.418, 5.698, 6.666], [5.719, 9.681, 8.337], [3.394, 10.495, 10.983], [1.107, 0.314, 12.099], [4.353, 1.982, 8.345], [0.433, 1.247, 6.283], [5.031, 0.62, 6.235], [8.786, 10.09, 6.673], [1.095, 10.279, 13.623], [5.126, 8.532, 10.632], [3.558, 8.311, 12.63], [1.553, 7.498, 9.176], [9.752, 8.802, 6.41], [9.444, 0.815, 5.821], [1.853, 4.984, 5.844], [2.759, 3.895, 11.872], [0.228, 5.081, 10.532], [4.737, 8.167, 13.74], [0.36, 8.815, 13.322], [2.642, 2.31, 12.187], [6.675, 1.803, 11.314], [5.336, 2.366, 10.609], [0.121, 3.906, 9.414], [8.699, 10.322, 8.288], [7.511, 8.399, 9.6], [6.74, 5.518, 11.19], [8.525, 2.643, 14.667], [0.473, 6.577, 9.937], [1.622, 1.702, 9.867], [2.088, 3.343, 7.778], [1.323, 4.683, 11.678], [8.193, 9.894, 9.747], [4.506, 3.155, 9.491], [7.734, 3.015, 10.995], [4.026, 2.374, 14.85], [5.295, 6.881, 6.809], [1.484, 10.126, 16.989], [7.671, 0.463, 24.535], [7.343, 9.213, 22.721], [4.759, 5.774, 20.33], [7.527, 0.656, 18.269], [3.547, 4.07, 20.553], [10.112, 0.468, 24.484], [4.814, 9.219, 22.525], [2.496, 9.975, 14.364], [2.097, 3.872, 19.134], [0.98, 3.963, 23.01], [2.42, 3.962, 24.536], [4.861, 7.467, 24.483], [8.816, 5.713, 24.11], [8.736, 4.002, 20.6], [7.671, 3.963, 24.539], [2.093, 2.213, 22.722], [9.819, 2.221, 20.342], [4.868, 9.113, 20.377], [6.464, 5.653, 19.169], [7.369, 3.872, 18.98], [5.512, 0.482, 20.942], [2.421, 0.462, 24.536], [9.378, 0.46, 17.131], [1.071, 5.876, 19.087], [8.679, 0.31, 20.097], [7.343, 2.214, 22.723], [3.565, 5.712, 24.111], [3.566, 9.211, 24.11], [6.23, 3.964, 23.011], [7.183, 4.086, 16.936], [9.925, 5.695, 20.409], [9.671, 9.09, 20.475], [2.093, 9.213, 22.722], [3.184, 1.94, 19.168], [6.064, 7.516, 20.914], [8.656, 7.366, 20.261], [0.719, 2.271, 18.88], [3.693, 5.351, 18.416], [6.042, 3.894, 20.827], [3.387, 7.275, 20.808], [6.358, 9.561, 18.966], [4.799, 2.314, 20.393], [0.98, 0.463, 23.011], [8.817, 2.213, 24.112], [10.112, 3.968, 24.48], [10.066, 2.22, 22.526], [0.667, 7.525, 20.926], [7.671, 7.463, 24.536], [0.981, 7.463, 23.008], [8.816, 9.213, 24.111], [2.42, 7.461, 24.534], [10.065, 9.222, 22.524], [10.064, 5.722, 22.525], [2.13, 7.664, 19.382], [0.532, 9.117, 18.97], [9.23, 9.092, 15.35], [8.877, 0.745, 15.141], [2.093, 5.711, 22.722], [1.713, 0.514, 18.999], [6.23, 7.463, 23.01], [0.729, 0.5, 20.815], [6.23, 0.462, 23.01], [8.645, 2.338, 18.674], [7.343, 5.712, 22.724], [10.112, 7.468, 24.481], [0.772, 3.946, 20.796], [3.566, 2.212, 24.112], [4.815, 2.219, 22.528], [4.861, 3.967, 24.483], [4.862, 0.464, 24.482], [4.814, 5.722, 22.526], [3.027, 9.378, 16.083], [5.968, 3.867, 14.437], [6.146, 2.138, 18.843], [9.135, 5.318, 18.451], [7.827, 5.486, 13.7], [6.95, 7.547, 18.715], [4.371, 6.497, 16.959], [3.065, 9.61, 19.578], [4.061, 5.068, 15.706], [2.853, 7.798, 17.326], [6.173, 6.895, 16.809], [6.974, 0.827, 16.118], [1.373, 4.253, 17.178], [10.055, 9.086, 16.977], [4.017, 7.79, 15.2], [0.007, 5.484, 17.137], [6.271, 1.525, 12.85], [9.465, 5.041, 15.7], [4.351, 10.489, 16.455], [9.167, 9.024, 12.541], [8.021, 7.604, 12.345], [7.736, 4.219, 15.16], [8.586, 8.689, 18.059], [5.506, 1.002, 14.661], [4.821, 7.54, 18.793], [0.355, 7.32, 16.773], [0.274, 0.775, 14.546]]}, "structure_after_r2SCAN": {"cell_angstrom": [10.5, 10.5, 30.0], "elements": "O Si O Si O O O Si Si Si Si O O O O O O O Si O O O O O O O O Si Si O O O Si Si Si Si O O O O O Si O Si Si O O Si O O O Si Si Si O O Si O O O O O O O O O O Si Si O O Si O O O Hf Hf O O O O Hf Hf O O Hf O O O Hf Hf O Hf O O O O O O Hf Hf Hf O Hf Hf O O O O O O O O O Hf Hf Hf O O O O Hf Hf O O O Hf O O Hf O Hf Hf O Hf O O O O Hf O O O O Ta O O O O Zr Ta O O O O O O Ta O Ta O O O Ta O Ta O Zr O O O", "tags": "000111001000100001110011001000101100001100001110000111111100111110111110122111221122221221111121112222111211111111122221222222111121212122122222111111111111111111111111111", "positions_angstrom": [[5.39, 8.342, 6.095], [2.246, 3.444, 6.179], [2.34, 6.485, 8.163], [3.645, 8.882, 11.095], [9.158, 5.147, 10.964], [5.414, 9.407, 13.903], [1.194, 2.421, 5.461], [0.856, 8.887, 6.677], [7.796, 4.487, 10.371], [4.861, 2.137, 6.794], [2.404, 6.354, 6.534], [0.125, 1.775, 7.786], [9.383, 9.477, 10.837], [1.341, 10.381, 6.24], [5.27, 7.155, 8.411], [6.27, 3.005, 6.805], [5.158, 4.375, 8.654], [3.32, 3.933, 10.309], [2.227, 1.067, 11.177], [5.568, 6.757, 13.175], [3.773, 2.955, 5.886], [7.704, 4.504, 8.689], [8.285, 10.479, 13.112], [3.505, 4.451, 13.086], [3.962, 6.274, 6.165], [1.108, 8.76, 8.275], [2.565, 8.11, 10.229], [6.443, 4.4, 7.658], [5.823, 9.786, 6.709], [7.312, 9.922, 6.12], [7.251, 0.466, 10.449], [1.628, 7.661, 5.939], [6.962, 6.274, 12.514], [4.288, 3.86, 14.406], [0.986, 2.712, 8.766], [5.941, 8.342, 9.266], [6.418, 5.698, 6.666], [5.719, 9.681, 8.337], [3.433, 10.494, 10.995], [1.078, 0.297, 11.971], [4.353, 1.982, 8.345], [0.433, 1.247, 6.283], [5.031, 0.62, 6.235], [8.786, 10.09, 6.673], [1.102, 10.212, 13.468], [5.153, 8.535, 10.644], [3.498, 8.235, 12.557], [1.553, 7.498, 9.176], [9.752, 8.802, 6.41], [9.444, 0.815, 5.821], [1.853, 4.984, 5.844], [2.693, 3.878, 11.818], [0.196, 5.09, 10.517], [4.681, 8.008, 13.632], [0.435, 8.736, 13.164], [2.607, 2.295, 12.144], [6.658, 1.764, 11.26], [5.322, 2.385, 10.598], [0.121, 3.906, 9.414], [8.699, 10.322, 8.288], [7.515, 8.37, 9.551], [6.692, 5.468, 11.112], [8.417, 2.544, 14.37], [0.472, 6.585, 9.944], [1.668, 1.685, 9.809], [2.088, 3.343, 7.778], [1.269, 4.672, 11.666], [8.218, 9.853, 9.757], [4.491, 3.16, 9.476], [7.73, 2.982, 10.99], [4.026, 2.294, 14.738], [5.295, 6.881, 6.809], [1.348, 9.97, 16.73], [7.475, 0.247, 24.262], [7.147, 8.997, 22.448], [4.58, 5.565, 20.084], [7.348, 0.477, 17.998], [3.386, 3.844, 20.281], [9.916, 0.252, 24.211], [4.618, 9.003, 22.252], [2.537, 10.006, 14.195], [1.922, 3.654, 18.892], [0.784, 3.747, 22.737], [2.224, 3.746, 24.263], [4.665, 7.251, 24.21], [8.621, 5.497, 23.837], [8.554, 3.804, 20.326], [7.475, 3.747, 24.266], [1.898, 1.997, 22.449], [9.636, 2.014, 20.064], [4.71, 8.907, 20.1], [6.227, 5.439, 18.857], [7.193, 3.683, 18.711], [5.351, 0.274, 20.663], [2.225, 0.246, 24.263], [9.238, 0.207, 16.905], [0.852, 5.681, 18.835], [8.53, 0.1, 19.798], [7.147, 1.998, 22.45], [3.369, 5.496, 23.838], [3.37, 8.995, 23.837], [6.034, 3.748, 22.738], [7.055, 3.905, 16.667], [9.725, 5.502, 20.135], [9.549, 8.909, 20.214], [1.897, 8.997, 22.449], [2.998, 1.723, 18.92], [5.894, 7.296, 20.645], [8.505, 7.201, 19.951], [0.538, 2.049, 18.624], [3.414, 5.326, 18.27], [5.869, 3.68, 20.557], [3.245, 7.093, 20.539], [6.278, 9.352, 18.723], [4.628, 2.097, 20.112], [0.784, 0.247, 22.738], [8.621, 1.997, 23.839], [9.916, 3.752, 24.207], [9.87, 2.004, 22.253], [0.508, 7.333, 20.659], [7.476, 7.247, 24.262], [0.785, 7.247, 22.735], [8.62, 8.997, 23.838], [2.225, 7.245, 24.261], [9.869, 9.006, 22.251], [9.868, 5.506, 22.252], [1.978, 7.43, 19.112], [0.336, 8.881, 18.644], [9.12, 8.934, 14.93], [8.816, 0.708, 14.924], [1.897, 5.496, 22.448], [1.534, 0.288, 18.72], [6.034, 7.247, 22.737], [0.538, 0.246, 20.539], [6.034, 0.246, 22.736], [8.47, 2.145, 18.397], [7.148, 5.496, 22.451], [9.916, 7.252, 24.208], [0.587, 3.745, 20.526], [3.37, 1.996, 23.839], [4.62, 2.003, 22.254], [4.665, 3.751, 24.21], [4.666, 0.248, 24.209], [4.618, 5.506, 22.253], [2.933, 9.267, 15.904], [5.882, 3.921, 14.153], [5.968, 1.95, 18.56], [8.969, 5.12, 18.179], [7.849, 5.495, 13.581], [6.819, 7.342, 18.443], [4.237, 6.4, 16.768], [2.883, 9.401, 19.33], [3.96, 4.896, 15.63], [2.682, 7.669, 17.1], [6.054, 6.751, 16.547], [6.891, 0.704, 15.901], [1.26, 4.053, 16.944], [9.895, 8.857, 16.635], [3.904, 7.646, 15.056], [-0.096, 5.301, 16.903], [6.191, 1.434, 12.777], [9.405, 4.804, 15.474], [4.263, 10.335, 16.365], [9.104, 8.929, 12.643], [7.832, 7.637, 12.282], [7.636, 4.113, 14.915], [8.416, 8.32, 17.571], [5.394, 0.821, 14.51], [4.696, 7.429, 18.508], [0.243, 7.123, 16.435], [0.23, 0.647, 14.424]]}, "run_times": ["melt and quench of 2 cells with the learned potential PET-MAD, 64 runs (171 atoms): 2,105 to 7,622 s each on 4 vCPUs (AMD EPYC, Intel Xeon).", "r²SCAN relaxation, 127 runs (171 atoms): 131 to 678 s each on 16 vCPUs (AMD EPYC, Intel Xeon).", "HSE06 single point, 4 runs (171 atoms): 549 to 724 s each on 16 vCPUs (AMD EPYC)."]}